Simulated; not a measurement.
{"formula": "Sc4NbN5", "space_group": "Immm", "property": "orbital make-up of the electronic states", "method": {"name": "r²SCAN, with Löwdin's projections of the states", "program": "our DFT code", "known_error": "In our tests on 61 crystals, our DFT code and VASP agreed within 0.05 eV on a centre and 1 point on a share nine times in ten, but another choice of orbitals often changes a share by 10 to 60% of itself, and typically moves a centre by 0.1 eV, or by 0.3 for an early metal's d and 0.7 for a metal's p."}, "notes": ["Our DFT code projects the states on free atoms' orbitals, made orthogonal by Löwdin's method, and our own script averages over energy, so counts and shares are approximate.", "A shell's centre is the mean energy of the middle 80% of its filled states, over all its element's atoms, and its marks are the means around their 10% and 90% points. Its count includes its share of the bonds, so a formally empty shell has one too.", "What a shell has below the lowest energy that is counted, as in the 2s bands of N, O and F, is left out, so its count can be short.", "Energies are from the Fermi level, and states are counted down to −12 eV. A shell may have gaps between its marks, so its centre is a mean and needn't be a level. Weight in a distant band can pull a mark far out, and the centre too.", "Densities of states are of both spins, and are converged to about 5%, except beside narrow peaks and in dips. Those at the Fermi level are averaged over about 0.1 eV, so beside a steep edge they take in its tail.", "The rest of the states lies in shells that aren't named, such as most elements' outer s, or in no orbital, as between the atoms. Most metals' empty p shells aren't projected on, so their neighbours' counts and shares take in part of that weight.", "The d shell of Sc is wide enough to take in part of the neighbours' states, so its weight in the filled states and at the Fermi level can be too high."], "structure": {"cell": {"a": 3.152, "b": 4.45, "c": 15.842}, "sites": [["Sc", "4i", 0, 0, 0.1994], ["Sc", "4i", 0, 0, 0.3995], ["Nb", "2a", 0, 0, 0], ["N", "2d", 0.5, 0, 0.5], ["N", "4j", 0.5, 0, 0.0985], ["N", "4j", 0.5, 0, 0.3003]], "relaxed_in": "r²SCAN", "starting_structure": "a calculated one from the Alexandria database"}, "values": {"filled_shells": {"Sc 3d": {"electrons_per_atom": 1.5, "centre_eV": -3.97, "lower_mark_eV": -5.8, "upper_mark_eV": -1.7}, "Nb 4d": {"electrons_per_atom": 3.3, "centre_eV": -4.16, "lower_mark_eV": -6.3, "upper_mark_eV": -0.4}, "N 2p": {"electrons_per_atom": 4.2, "centre_eV": -4.27, "lower_mark_eV": -6.0, "upper_mark_eV": -2.8}}, "states_at_the_fermi_level_per_eV_per_atom": 0.19, "mean_states_per_eV_per_atom_in_ranges_from_the_fermi_level": {"−1.5 to 0 eV": 0.13, "−0.3 to 0 eV": 0.17, "0 to 0.3 eV": 0.18, "0 to 1.5 eV": 0.29}, "shares_at_the_fermi_level_percent": {"Nb 4d": 51, "Sc 3d": 26, "N 2p": 21, "the rest": 2}, "states_at_the_fermi_level_per_eV_per_atom_of_its_element": {"Sc 3d": 0.12, "Nb 4d": 0.95, "N 2p": 0.077}}, "ground_state": {"method": "r²SCAN", "program": "our DFT code", "energy_above_hull_meV_per_atom": 36, "magnetic_order": "none"}, "notes_on_the_results": {"notes": ["Within 1.5 eV of the Fermi level the density of states, per eV and atom and averaged over about 0.1 eV, is highest (0.42) at the upper end of that range. Within 1.5 eV of the Fermi level it is lowest (0.037) at the lower end of that range."]}, "run_times": {"this_property": ["Our DFT code, r²SCAN single point with density of states (10 atoms, 11×11×11 k-mesh, 21×21×21 k-mesh for the density of states): 40 s on 16 vCPUs (AMD EPYC)."]}}